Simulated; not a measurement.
{"formula": "Ba3BiRu2O9", "space_group": "P-3m1", "property": "band gap", "method": {"name": "HSE06, without phonons or spin–orbit coupling", "program": "dft", "known_error": "In our tests HSE06 left no gap in two magnets that are measured to have one of about 1 eV or more."}, "notes": ["The calculation keeps the crystal's symmetry, so it could miss a gap that needs orbitals or charges to order, or atoms to pair.", "Spin–orbit coupling, which is left out, can open a gap in a partly filled 4d or 5d shell.", "The remaining notes are on the crystal's structure and ground state.", "Without a U, r²SCAN can turn an insulating oxide or halide with moments into a metal.", "The magnetic orders were compared without spin–orbit coupling, which is strong on Ru, and can change which is lowest.", "r²SCAN can give a metal moments that are too large, or that the real one lacks, and can choose the wrong order."], "structure": {"cell": {"a": 5.866, "c": 7.266}, "sites": [["Ba", "1a", 0, 0, 0], ["Ba", "2d", "1/3", "2/3", 0.3222], ["Bi", "1b", 0, 0, 0.5], ["Ru", "2d", "1/3", "2/3", 0.844], ["O", "3e", 0.5, 0, 0], ["O", "6i", 0.1783, 0.8217, 0.6871]], "relaxed_in": "r²SCAN", "starting_structure": "a calculated one from the Alexandria database"}, "values": {"band_gap_eV": 0.0}, "ground_state": {"method": "r²SCAN", "program": "dft", "energy_above_hull_meV_per_atom": 16, "band_gap_eV": 0.0, "band_gap_with_spin_orbit_eV": 0.0, "magnetic_order": "antiferromagnetic"}, "notes_on_the_results": {"notes": ["The bands touch, cross or nearly do, so any gap is under 0.05 eV.", "The band edges aren't followed once the gap has closed, so how far the bands overlap or have crossed is unknown.", "The remaining notes are on the crystal's structure and ground state.", "Another structure of this formula, a measured one (COD 4030510) in space group C2/c, lies 10 meV per atom below the crystal.", "The ground state's Fermi level lies about 0.3 eV above a gap of about 0.3 eV, with 2 electrons between them for every 30 atoms."]}, "run_times": {"this_property": ["HSE06 single point with band energies, 2 runs (30 atoms, 50 k-points, bands at 4 k-points, spin-polarised): 6.6 to 9.9 min each on 32 vCPUs (AMD EPYC).", "PBEsol+U single point, 6 runs (30 atoms, 9 k-points, spin-polarised): 11 to 22 s each on 4 vCPUs (AMD EPYC), summing to 1.8 min.", "PBEsol+U search for the lowest filling of the orbitals (30 atoms, 9 k-points, spin-polarised, light settings): 28 s on 4 vCPUs (AMD EPYC).", "Together these used 8.9 vCPU-hours."]}}